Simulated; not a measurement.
{"series": "On α-AlF₃(01-12) with one added AlF₃ unit, MCl₃ hands one Cl to one Al atom, and leaves with one of the surface's halogen atoms", "what_changes": "the central atom M", "about": "These values are gathered from the members' own records, and the series may have further members that aren't given here. A pair of members is compared in the methods that have both. The methods disagree on it if two put it in opposite orders, each by more than any stated margin, and it's otherwise too close to tell if one is within that margin. Signs are counted likewise. A percentage is null where the mean size is within the margin. Agreement between methods doesn't show that they're right.", "quantities": [{"quantity": "the barrier from the lowest earlier minimum on the surface to the saddle, in eV", "methods_and_checks": ["A model of a step in thermal atomic layer etching. Materials and reagents are varied systematically, so this pair needn't be a known or workable etch. A star marks what is bound to the surface. Each gas is the one written molecule, though some would condense or form dimers, as those of Al and Ga do strongly. Plane-wave PAW DFT on slabs in the DFT code, with no zero-point terms. A learned potential proposed the structures, r²SCAN+rVV10 converged them, and any other method is a single point on those. This sort missed our check against the temperatures at which chlorosilanes begin to exchange Cl for F on fluoride powders, which tests only an order. Over 14 cases, the path's highest point over the free reagent in r²SCAN+rVV10 put 16 of 22 like pairs (73%) in the measured order, where the mark was 75% and chance gives 50%. No other reagent or sort of surface was tested. Si(CH₃)₄, which doesn't react, lay above SiCl₄ on 5 of the 5 fluorides that have both values, where the mark was 5 of 6. No single step's measured barrier was found. RPBE has no dispersion term, so can put a state that dispersion binds, as it does a large adsorbed molecule, far too high. The methods' agreement is therefore also counted without it. A search with twice the effort and another seed led DFT to a highest saddle or a product over 0.1 eV lower in 8 of 28 repeated cases (by up to 1.19 eV), and to another sort of outcome in 3. On bare oxides alone, it found a lower one in 4 of 7. "], "members": [{"member": "Al", "note": "No reliable value was found."}, {"member": "B", "note": "F* + BCl₃ → Cl* + BFCl₂. B goes to a terminal F of the same Al atom. The barrier counts from a state in which one of the gas's ligands is also bonded to another metal atom than the reacting one, and so includes its release from there. No path was converged up to one of its minima, so a higher saddle may lie there. Its own record lists a doubt. It counts from the gas bound at another site.", "r²SCAN+rVV10": 1.22, "HSE06-D3(BJ)": 1.17, "rev-vdW-DF2": 1.07, "RPBE": 0.58, "ωB97M-V": 1.19}, {"member": "Ga", "note": "F* + GaCl₃ → Cl* + GaFCl₂. Ga goes to a terminal F of the same Al atom. The Ga–F bond is already made at the path's start, and its forming may have a barrier. In r²SCAN+rVV10 this path's own products lie 0.6 eV above the saddle. No path was converged up to one of its minima, so a higher saddle may lie there. In r²SCAN+rVV10 another proposed path, which wasn't followed, has a saddle 0.6 eV lower. Its own record lists a doubt. It counts from the gas bound at another site.", "r²SCAN+rVV10": 2.07, "HSE06-D3(BJ)": 2.0, "rev-vdW-DF2": 1.79, "RPBE": 1.24, "ωB97M-V": 2.04}], "agreement": {"margin": 0.03, "all methods but RPBE": {"on_each_member's_sign": {"agree": 2, "disagree": 0}, "on_each_pair's_order": {"agree": 1, "disagree": 0}}, "all methods": {"on_each_member's_sign": {"agree": 2, "disagree": 0}, "on_each_pair's_order": {"agree": 1, "disagree": 0}}, "HSE06-D3(BJ) against r²SCAN+rVV10": {"on_each_member's_sign": {"agree": 2, "disagree": 0}, "on_each_pair's_order": {"agree": 1, "disagree": 0}, "mean_difference": -0.06, "mean_absolute_difference_as_percent_of_the_mean_size": 3.6, "mean_absolute_difference_in_changes_between_members_as_percent_of_their_mean_size": 2.4}, "rev-vdW-DF2 against r²SCAN+rVV10": {"on_each_member's_sign": {"agree": 2, "disagree": 0}, "on_each_pair's_order": {"agree": 1, "disagree": 0}, "mean_difference": -0.215, "mean_absolute_difference_as_percent_of_the_mean_size": 13.1, "mean_absolute_difference_in_changes_between_members_as_percent_of_their_mean_size": 15.3}, "ωB97M-V against r²SCAN+rVV10": {"on_each_member's_sign": {"agree": 2, "disagree": 0}, "on_each_pair's_order": {"agree": 1, "disagree": 0}, "mean_difference": -0.03, "mean_absolute_difference_as_percent_of_the_mean_size": 1.8, "mean_absolute_difference_in_changes_between_members_as_percent_of_their_mean_size": 0.0}, "RPBE against r²SCAN+rVV10": {"on_each_member's_sign": {"agree": 2, "disagree": 0}, "on_each_pair's_order": {"agree": 1, "disagree": 0}, "mean_difference": -0.735, "mean_absolute_difference_as_percent_of_the_mean_size": 44.7, "mean_absolute_difference_in_changes_between_members_as_percent_of_their_mean_size": 22.4}}}, {"quantity": "the largest rise on the whole way from the reactants to the products, any desorption included, in eV", "methods_and_checks": ["A model of a step in thermal atomic layer etching. Materials and reagents are varied systematically, so this pair needn't be a known or workable etch. A star marks what is bound to the surface. Each gas is the one written molecule, though some would condense or form dimers, as those of Al and Ga do strongly. Plane-wave PAW DFT on slabs in the DFT code, with no zero-point terms. A learned potential proposed the structures, r²SCAN+rVV10 converged them, and any other method is a single point on those. This sort missed our check against the temperatures at which chlorosilanes begin to exchange Cl for F on fluoride powders, which tests only an order. Over 14 cases, the path's highest point over the free reagent in r²SCAN+rVV10 put 16 of 22 like pairs (73%) in the measured order, where the mark was 75% and chance gives 50%. No other reagent or sort of surface was tested. Si(CH₃)₄, which doesn't react, lay above SiCl₄ on 5 of the 5 fluorides that have both values, where the mark was 5 of 6. No single step's measured barrier was found. RPBE has no dispersion term, so can put a state that dispersion binds, as it does a large adsorbed molecule, far too high. The methods' agreement is therefore also counted without it. A search with twice the effort and another seed led DFT to a highest saddle or a product over 0.1 eV lower in 8 of 28 repeated cases (by up to 1.19 eV), and to another sort of outcome in 3. On bare oxides alone, it found a lower one in 4 of 7. "], "members": [{"member": "Al", "note": "F* + AlCl₃ → Cl* + AlFCl₂. Al goes to a terminal F of the same Al atom. The Al–F bond is already made at the path's start, and its forming may have a barrier. In r²SCAN+rVV10 this path's own products lie 0.6 eV above the saddle. No path was converged up to one of its minima, so a higher saddle may lie there. In r²SCAN+rVV10 another proposed path, which wasn't followed, has a saddle 0.5 eV lower. Its own record lists a doubt. It counts from the gas bound at another site.", "r²SCAN+rVV10": 2.88, "HSE06-D3(BJ)": 2.73, "rev-vdW-DF2": 2.36, "RPBE": 1.22, "ωB97M-V": 2.77}, {"member": "B", "note": "F* + BCl₃ → Cl* + BFCl₂. B goes to a terminal F of the same Al atom. The barrier counts from a state in which one of the gas's ligands is also bonded to another metal atom than the reacting one, and so includes its release from there. No path was converged up to one of its minima, so a higher saddle may lie there. Its own record lists a doubt. It counts from the gas bound at another site.", "r²SCAN+rVV10": 1.22, "HSE06-D3(BJ)": 1.17, "rev-vdW-DF2": 1.07, "RPBE": 0.75, "ωB97M-V": 1.19}, {"member": "Ga", "note": "F* + GaCl₃ → Cl* + GaFCl₂. Ga goes to a terminal F of the same Al atom. The Ga–F bond is already made at the path's start, and its forming may have a barrier. In r²SCAN+rVV10 this path's own products lie 0.6 eV above the saddle. No path was converged up to one of its minima, so a higher saddle may lie there. In r²SCAN+rVV10 another proposed path, which wasn't followed, has a saddle 0.6 eV lower. Its own record lists a doubt. It counts from the gas bound at another site.", "r²SCAN+rVV10": 2.69, "HSE06-D3(BJ)": 2.53, "rev-vdW-DF2": 2.22, "RPBE": 1.24, "ωB97M-V": 2.59}], "agreement": {"margin": 0.03, "all methods but RPBE": {"on_each_member's_sign": {"agree": 3, "disagree": 0}, "on_each_pair's_order": {"agree": 3, "disagree": 0}}, "all methods": {"on_each_member's_sign": {"agree": 3, "disagree": 0}, "on_each_pair's_order": {"agree": 2, "disagree": 0, "too_close_to_tell": 1}}, "HSE06-D3(BJ) against r²SCAN+rVV10": {"on_each_member's_sign": {"agree": 3, "disagree": 0}, "on_each_pair's_order": {"agree": 3, "disagree": 0}, "mean_difference": -0.12, "mean_absolute_difference_as_percent_of_the_mean_size": 5.3, "mean_absolute_difference_in_changes_between_members_as_percent_of_their_mean_size": 6.6}, "rev-vdW-DF2 against r²SCAN+rVV10": {"on_each_member's_sign": {"agree": 3, "disagree": 0}, "on_each_pair's_order": {"agree": 3, "disagree": 0}, "mean_difference": -0.38, "mean_absolute_difference_as_percent_of_the_mean_size": 16.8, "mean_absolute_difference_in_changes_between_members_as_percent_of_their_mean_size": 22.3}, "ωB97M-V against r²SCAN+rVV10": {"on_each_member's_sign": {"agree": 3, "disagree": 0}, "on_each_pair's_order": {"agree": 3, "disagree": 0}, "mean_difference": -0.08, "mean_absolute_difference_as_percent_of_the_mean_size": 3.5, "mean_absolute_difference_in_changes_between_members_as_percent_of_their_mean_size": 4.8}, "RPBE against r²SCAN+rVV10": {"on_each_member's_sign": {"agree": 3, "disagree": 0}, "on_each_pair's_order": {"agree": 2, "disagree": 0, "too_close_to_tell": 1}, "mean_difference": -1.19, "mean_absolute_difference_as_percent_of_the_mean_size": 52.7, "mean_absolute_difference_in_changes_between_members_as_percent_of_their_mean_size": 71.7}}}, {"quantity": "the saddle's energy from the gas, in eV", "methods_and_checks": ["A model of a step in thermal atomic layer etching. Materials and reagents are varied systematically, so this pair needn't be a known or workable etch. A star marks what is bound to the surface. Each gas is the one written molecule, though some would condense or form dimers, as those of Al and Ga do strongly. Plane-wave PAW DFT on slabs in the DFT code, with no zero-point terms. A learned potential proposed the structures, r²SCAN+rVV10 converged them, and any other method is a single point on those. This sort missed our check against the temperatures at which chlorosilanes begin to exchange Cl for F on fluoride powders, which tests only an order. Over 14 cases, the path's highest point over the free reagent in r²SCAN+rVV10 put 16 of 22 like pairs (73%) in the measured order, where the mark was 75% and chance gives 50%. No other reagent or sort of surface was tested. Si(CH₃)₄, which doesn't react, lay above SiCl₄ on 5 of the 5 fluorides that have both values, where the mark was 5 of 6. No single step's measured barrier was found. RPBE has no dispersion term, so can put a state that dispersion binds, as it does a large adsorbed molecule, far too high. The methods' agreement is therefore also counted without it. A search with twice the effort and another seed led DFT to a highest saddle or a product over 0.1 eV lower in 8 of 28 repeated cases (by up to 1.19 eV), and to another sort of outcome in 3. On bare oxides alone, it found a lower one in 4 of 7. "], "members": [{"member": "Al", "note": "F* + AlCl₃ → Cl* + AlFCl₂. Al goes to a terminal F of the same Al atom. The Al–F bond is already made at the path's start, and its forming may have a barrier. In r²SCAN+rVV10 this path's own products lie 0.6 eV above the saddle. No path was converged up to one of its minima, so a higher saddle may lie there. In r²SCAN+rVV10 another proposed path, which wasn't followed, has a saddle 0.5 eV lower. Its own record lists a doubt.", "r²SCAN+rVV10": -0.56, "HSE06-D3(BJ)": -0.53, "rev-vdW-DF2": -0.4, "RPBE": 0.24, "ωB97M-V": -0.53}, {"member": "B", "note": "F* + BCl₃ → Cl* + BFCl₂. B goes to a terminal F of the same Al atom. The barrier counts from a state in which one of the gas's ligands is also bonded to another metal atom than the reacting one, and so includes its release from there. No path was converged up to one of its minima, so a higher saddle may lie there. Its own record lists a doubt.", "r²SCAN+rVV10": 0.16, "HSE06-D3(BJ)": 0.2, "rev-vdW-DF2": 0.28, "RPBE": 0.75, "ωB97M-V": 0.14}, {"member": "Ga", "note": "F* + GaCl₃ → Cl* + GaFCl₂. Ga goes to a terminal F of the same Al atom. The Ga–F bond is already made at the path's start, and its forming may have a barrier. In r²SCAN+rVV10 this path's own products lie 0.6 eV above the saddle. No path was converged up to one of its minima, so a higher saddle may lie there. In r²SCAN+rVV10 another proposed path, which wasn't followed, has a saddle 0.6 eV lower. Its own record lists a doubt.", "r²SCAN+rVV10": 0.05, "HSE06-D3(BJ)": 0.11, "rev-vdW-DF2": 0.23, "RPBE": 0.82, "ωB97M-V": 0.09}], "agreement": {"margin": 0.03, "all methods but RPBE": {"on_each_member's_sign": {"agree": 3, "disagree": 0}, "on_each_pair's_order": {"agree": 3, "disagree": 0}}, "all methods": {"on_each_member's_sign": {"agree": 2, "disagree": 1}, "on_each_pair's_order": {"agree": 2, "disagree": 1}}, "HSE06-D3(BJ) against r²SCAN+rVV10": {"on_each_member's_sign": {"agree": 3, "disagree": 0}, "on_each_pair's_order": {"agree": 3, "disagree": 0}, "mean_difference": 0.0433, "mean_absolute_difference_as_percent_of_the_mean_size": 16.9, "mean_absolute_difference_in_changes_between_members_as_percent_of_their_mean_size": 4.2}, "rev-vdW-DF2 against r²SCAN+rVV10": {"on_each_member's_sign": {"agree": 3, "disagree": 0}, "on_each_pair's_order": {"agree": 3, "disagree": 0}, "mean_difference": 0.153, "mean_absolute_difference_as_percent_of_the_mean_size": 59.7, "mean_absolute_difference_in_changes_between_members_as_percent_of_their_mean_size": 8.3}, "ωB97M-V against r²SCAN+rVV10": {"on_each_member's_sign": {"agree": 3, "disagree": 0}, "on_each_pair's_order": {"agree": 3, "disagree": 0}, "mean_difference": 0.0167, "mean_absolute_difference_as_percent_of_the_mean_size": 11.7, "mean_absolute_difference_in_changes_between_members_as_percent_of_their_mean_size": 8.3}, "RPBE against r²SCAN+rVV10": {"on_each_member's_sign": {"agree": 2, "disagree": 1}, "on_each_pair's_order": {"agree": 2, "disagree": 1}, "mean_difference": 0.72, "mean_absolute_difference_as_percent_of_the_mean_size": 280.5, "mean_absolute_difference_in_changes_between_members_as_percent_of_their_mean_size": 29.2}}}, {"quantity": "the adsorption energy, in eV", "methods_and_checks": ["A model of a step in thermal atomic layer etching. Materials and reagents are varied systematically, so this pair needn't be a known or workable etch. A star marks what is bound to the surface. Each gas is the one written molecule, though some would condense or form dimers, as those of Al and Ga do strongly. Plane-wave PAW DFT on slabs in the DFT code, with no zero-point terms. A learned potential proposed the structures, r²SCAN+rVV10 converged them, and any other method is a single point on those. This sort missed our check against the temperatures at which chlorosilanes begin to exchange Cl for F on fluoride powders, which tests only an order. Over 14 cases, the path's highest point over the free reagent in r²SCAN+rVV10 put 16 of 22 like pairs (73%) in the measured order, where the mark was 75% and chance gives 50%. No other reagent or sort of surface was tested. Si(CH₃)₄, which doesn't react, lay above SiCl₄ on 5 of the 5 fluorides that have both values, where the mark was 5 of 6. No single step's measured barrier was found. RPBE has no dispersion term, so can put a state that dispersion binds, as it does a large adsorbed molecule, far too high. The methods' agreement is therefore also counted without it. A search with twice the effort and another seed led DFT to a highest saddle or a product over 0.1 eV lower in 8 of 28 repeated cases (by up to 1.19 eV), and to another sort of outcome in 3. On bare oxides alone, it found a lower one in 4 of 7. "], "members": [{"member": "Al", "note": "F* + AlCl₃ → Cl* + AlFCl₂. The gas is bound as an adduct, by its Al to the surface's F. Its own record lists a doubt.", "r²SCAN+rVV10": -2.79, "HSE06-D3(BJ)": -2.66, "rev-vdW-DF2": -2.29, "RPBE": -0.99, "ωB97M-V": -2.71}, {"member": "B", "note": "F* + BCl₃ → Cl* + BFCl₂. The gas is bound as an adduct, by its B to the surface's F. Its own record lists a doubt.", "r²SCAN+rVV10": -1.06, "HSE06-D3(BJ)": -0.97, "rev-vdW-DF2": -0.79, "RPBE": 0.17, "ωB97M-V": -1.05}, {"member": "Ga", "note": "F* + GaCl₃ → Cl* + GaFCl₂. The gas is bound as an adduct, by its Ga to the surface's F. Its own record lists a doubt.", "r²SCAN+rVV10": -2.02, "HSE06-D3(BJ)": -1.88, "rev-vdW-DF2": -1.56, "RPBE": -0.42, "ωB97M-V": -1.94}], "agreement": {"margin": 0.03, "all methods but RPBE": {"on_each_member's_sign": {"agree": 3, "disagree": 0}, "on_each_pair's_order": {"agree": 3, "disagree": 0}}, "all methods": {"on_each_member's_sign": {"agree": 2, "disagree": 1}, "on_each_pair's_order": {"agree": 3, "disagree": 0}}, "HSE06-D3(BJ) against r²SCAN+rVV10": {"on_each_member's_sign": {"agree": 3, "disagree": 0}, "on_each_pair's_order": {"agree": 3, "disagree": 0}, "mean_difference": 0.12, "mean_absolute_difference_as_percent_of_the_mean_size": 6.1, "mean_absolute_difference_in_changes_between_members_as_percent_of_their_mean_size": 2.9}, "rev-vdW-DF2 against r²SCAN+rVV10": {"on_each_member's_sign": {"agree": 3, "disagree": 0}, "on_each_pair's_order": {"agree": 3, "disagree": 0}, "mean_difference": 0.41, "mean_absolute_difference_as_percent_of_the_mean_size": 21.0, "mean_absolute_difference_in_changes_between_members_as_percent_of_their_mean_size": 13.3}, "ωB97M-V against r²SCAN+rVV10": {"on_each_member's_sign": {"agree": 3, "disagree": 0}, "on_each_pair's_order": {"agree": 3, "disagree": 0}, "mean_difference": 0.0567, "mean_absolute_difference_as_percent_of_the_mean_size": 2.9, "mean_absolute_difference_in_changes_between_members_as_percent_of_their_mean_size": 4.0}, "RPBE against r²SCAN+rVV10": {"on_each_member's_sign": {"agree": 2, "disagree": 1}, "on_each_pair's_order": {"agree": 3, "disagree": 0}, "mean_difference": 1.54, "mean_absolute_difference_as_percent_of_the_mean_size": 78.9, "mean_absolute_difference_in_changes_between_members_as_percent_of_their_mean_size": 32.9}}}, {"quantity": "the reaction energy, in eV", "methods_and_checks": ["A model of a step in thermal atomic layer etching. Materials and reagents are varied systematically, so this pair needn't be a known or workable etch. A star marks what is bound to the surface. Each gas is the one written molecule, though some would condense or form dimers, as those of Al and Ga do strongly. Plane-wave PAW DFT on slabs in the DFT code, with no zero-point terms. A learned potential proposed the structures, r²SCAN+rVV10 converged them, and any other method is a single point on those. This sort missed our check against the temperatures at which chlorosilanes begin to exchange Cl for F on fluoride powders, which tests only an order. Over 14 cases, the path's highest point over the free reagent in r²SCAN+rVV10 put 16 of 22 like pairs (73%) in the measured order, where the mark was 75% and chance gives 50%. No other reagent or sort of surface was tested. Si(CH₃)₄, which doesn't react, lay above SiCl₄ on 5 of the 5 fluorides that have both values, where the mark was 5 of 6. No single step's measured barrier was found. RPBE has no dispersion term, so can put a state that dispersion binds, as it does a large adsorbed molecule, far too high. The methods' agreement is therefore also counted without it. A search with twice the effort and another seed led DFT to a highest saddle or a product over 0.1 eV lower in 8 of 28 repeated cases (by up to 1.19 eV), and to another sort of outcome in 3. On bare oxides alone, it found a lower one in 4 of 7. "], "members": [{"member": "Al", "note": "F* + AlCl₃ → Cl* + AlFCl₂. Its own record lists a doubt.", "r²SCAN+rVV10": 0.08, "HSE06-D3(BJ)": 0.07, "rev-vdW-DF2": 0.07, "RPBE": 0.09, "ωB97M-V": 0.06}, {"member": "B", "note": "F* + BCl₃ → Cl* + BFCl₂. Its own record lists a doubt.", "r²SCAN+rVV10": -0.29, "HSE06-D3(BJ)": -0.32, "rev-vdW-DF2": -0.24, "RPBE": -0.24, "ωB97M-V": -0.33}, {"member": "Ga", "note": "F* + GaCl₃ → Cl* + GaFCl₂. Its own record lists a doubt.", "r²SCAN+rVV10": 0.66, "HSE06-D3(BJ)": 0.65, "rev-vdW-DF2": 0.66, "RPBE": 0.63, "ωB97M-V": 0.65}], "agreement": {"margin": 0.03, "all methods but RPBE": {"on_each_member's_sign": {"agree": 3, "disagree": 0}, "on_each_pair's_order": {"agree": 3, "disagree": 0}}, "all methods": {"on_each_member's_sign": {"agree": 3, "disagree": 0}, "on_each_pair's_order": {"agree": 3, "disagree": 0}}, "HSE06-D3(BJ) against r²SCAN+rVV10": {"on_each_member's_sign": {"agree": 3, "disagree": 0}, "on_each_pair's_order": {"agree": 3, "disagree": 0}, "mean_difference": -0.0167, "mean_absolute_difference_as_percent_of_the_mean_size": 4.9, "mean_absolute_difference_in_changes_between_members_as_percent_of_their_mean_size": 2.1}, "rev-vdW-DF2 against r²SCAN+rVV10": {"on_each_member's_sign": {"agree": 3, "disagree": 0}, "on_each_pair's_order": {"agree": 3, "disagree": 0}, "mean_difference": 0.0133, "mean_absolute_difference_as_percent_of_the_mean_size": 5.8, "mean_absolute_difference_in_changes_between_members_as_percent_of_their_mean_size": 6.3}, "ωB97M-V against r²SCAN+rVV10": {"on_each_member's_sign": {"agree": 3, "disagree": 0}, "on_each_pair's_order": {"agree": 3, "disagree": 0}, "mean_difference": -0.0233, "mean_absolute_difference_as_percent_of_the_mean_size": 6.8, "mean_absolute_difference_in_changes_between_members_as_percent_of_their_mean_size": 3.2}, "RPBE against r²SCAN+rVV10": {"on_each_member's_sign": {"agree": 3, "disagree": 0}, "on_each_pair's_order": {"agree": 3, "disagree": 0}, "mean_difference": 0.01, "mean_absolute_difference_as_percent_of_the_mean_size": 8.7, "mean_absolute_difference_in_changes_between_members_as_percent_of_their_mean_size": 8.4}}}]}